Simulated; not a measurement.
{"formula": "PbZrO4", "space_group": "I4_1md", "property": "second-order optical susceptibility", "method": {"name": "r²SCAN perturbation theory to third order, for the electrons at low frequency with the ions held", "program": "The DFT code, with our own scripts for the figures over directions", "known_error": "In our tests on CdTe, ZnGeP₂, GaAs and ZnO, whose gaps in r²SCAN are under 1.5 eV, the largest entries were 1.2, 1.2, 1.35 and 3.2 times those measured with infrared light (ZnO's by Zu et al., arXiv:2304.14532), and a smaller entry was far rougher."}, "notes": ["The response has local fields but no excitons, and keeps r²SCAN's own gap, which is about 1.3 eV on its k-mesh, though a mesh can miss the band edges.", "d is half of χ⁽²⁾, in Voigt's notation with x, y and z along a, b and c. Symmetry, and Kleinman's at low frequency, gives the entries that aren't listed, and all change sign in the inverted crystal.", "A powder's d is Kurtz and Perry's root mean square over orientations, which ignores phase matching. The largest d is a size, without its sign.", "Where a cation has a lone pair, as Pb, Bi and Sn can, r²SCAN can greatly overstate the polar distortion, as it did in PbTiO₃ and Sn₂P₂S₆.", "The tests that give the known error had no compound of Pb.", "The values leave out spin–orbit coupling.", "The remaining notes are on the crystal's structure and ground state.", "The gap in r²SCAN is typically 20 to 30% too narrow, by our tests."], "structure": {"cell": {"a": 6.94, "c": 6.709}, "sites": [["Pb", "4a", 0, 0, 0], ["Zr", "4a", 0, 0, 0.4937], ["O", "8b", 0, 0.3033, 0.5061], ["O", "8b", 0, 0.3074, 0.9905]], "relaxed_in": "r²SCAN", "starting_structure": "a calculated one from the Alexandria database"}, "values": {"powder_d_pm_per_V": 1.56, "largest_d_with_pump_and_harmonic_polarised_alike_pm_per_V": 2.43, "light_polarised_for_that_d": "along c", "d_pm_per_V": {"d33": -2.43, "d31": -0.92}, "refractive_indices_for_light_polarised": {"across c": 2.292, "along c": 2.426}, "miller_ratio_pm_per_V": 0.018}, "ground_state": {"method": "r²SCAN", "program": "dft", "energy_above_hull_meV_per_atom": 67, "magnetic_order": "none"}, "notes_on_the_results": {"notes": ["Miller's ratio is the powder's d over the cube of the mean linear susceptibility. The run bounds its own numerical error at 0.03 pm/V in an entry of d.", "The remaining notes are on the crystal's structure and ground state.", "Another structure of this formula, one built by analogy with a form of ZrGeO₄, in space group I4_1/a, lies 20 meV per atom below the crystal."]}, "run_times": {"this_property": ["r²SCAN DFPT Raman tensors and χ⁽²⁾ with their ground state (12 atoms, 4×4×4 k-mesh, 6×6×6 k-mesh for the density and further k-points of its own for the field's response): 99 s on 16 vCPUs (AMD EPYC)."]}}